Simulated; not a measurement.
{"formula": "Ti2CrNiIr2Al2", "space_group": "P-4m2", "property": "electric field gradients and quadrupole couplings", "method": {"name": "r²SCAN", "program": "our DFT code", "known_error": "These runs use our DFT code's usual PAW data, as the ground state did."}, "notes": ["The gradients are for atoms at rest. Vzz is the tensor's principal value of largest size. A coupling is the size of eQVzz/h, for the isotope's tabulated quadrupole moment Q (Stone, IAEA, INDC(NDS)-0833, 2021). A site's number counts its element's sites in the structure's order.", "Spin–orbit coupling is left out, which can move the gradients at and beside Ir. In our tests it moved some heavy elements' by next to nothing, and Bi's in Bi₂Se₃ by over half.", "The gradients are those of the magnetic state, whose order, uneven filling of the orbitals or slight distortion can give a site a gradient or an asymmetry that the structure's symmetry forbids. Where it makes a site's atoms differ, the largest is given. An NQR line leaves out the hyperfine field of that order, which would split it.", "The remaining notes are on the crystal's structure and ground state.", "r²SCAN can give a metal moments that are too large, or that the real one lacks, and can choose the wrong order."], "caution": "Some of these results are doubtful; see the notes after them.", "structure": {"cell": {"a": 4.263, "c": 6.046}, "sites": [["Ti", "2g", 0, 0.5, 0.251], ["Cr", "1a", 0, 0, 0], ["Ni", "1c", 0.5, 0.5, 0.5], ["Ir", "1b", 0.5, 0.5, 0], ["Ir", "1d", 0, 0, 0.5], ["Al", "2g", 0, 0.5, 0.7436]], "relaxed_in": "r²SCAN", "starting_structure": "a calculated one from the Open Quantum Materials Database"}, "values": {"sites": {"Ti": {"Vzz_1e21_V_per_m2": -0.09, "asymmetry": 0.14, "isotope": "49Ti", "quadrupole_coupling_size_MHz": 0.555, "highest_NQR_line_MHz": 0.119}, "Cr": {"Vzz_1e21_V_per_m2": 0.43, "asymmetry": 0.0, "isotope": "53Cr", "quadrupole_coupling_size_MHz": 1.55, "highest_NQR_line_MHz": 0.775}, "Ni": {"Vzz_1e21_V_per_m2": -0.14, "asymmetry": 0.0, "isotope": "61Ni", "quadrupole_coupling_size_MHz": 0.564, "highest_NQR_line_MHz": 0.282}, "Ir1": {"Vzz_1e21_V_per_m2": 9.35, "asymmetry": 0.0, "Vzz_axis": "along c", "isotope": "191Ir", "quadrupole_coupling_size_MHz": 184, "highest_NQR_line_MHz": 92.2}, "Ir2": {"Vzz_1e21_V_per_m2": -8.34, "asymmetry": 0.0, "Vzz_axis": "along c", "isotope": "191Ir", "quadrupole_coupling_size_MHz": 165, "highest_NQR_line_MHz": 82.3}, "Al": {"Vzz_1e21_V_per_m2": -0.6, "asymmetry": 0.78, "isotope": "27Al", "quadrupole_coupling_size_MHz": 2.11, "highest_NQR_line_MHz": 0.58}}}, "ground_state": {"method": "r²SCAN", "program": "our DFT code", "energy_above_hull_meV_per_atom": 0, "magnetic_order": "ferrimagnetic"}, "notes_on_the_results": {"notes": ["By Löwdin's projections in our DFT code, Ir1's d orbitals hold 8.03 electrons, and dxy + dx²−y² − (dxz + dyz)/2 − dz² is −0.05, with z along the axis of Vzz; Ir2's d orbitals hold 8.08 electrons, and dxy + dx²−y² − (dxz + dyz)/2 − dz² is +0.06, with z along the axis of Vzz. These counts move charge from anions to cations, so they compare only between sites with like neighbours, and to about 0.03 electron. A positive imbalance makes Vzz more positive, but uneven p orbitals, which aren't counted, often outweigh it.", "The gradient at Ir1 and Ir2 is less sure than the known error says.", "The gradient at Ni is less sure than the known error says. In our repeats of gradients over 0.3 × 10²¹ V/m² that passed our other checks, our DFT code's and VASP's sizes differed by over a quarter at 17 of 48 sites of Ni, against 4% of the sites of most other elements.", "At Ti, Cr, Ni and Al, a coarser mesh of k-points may change the gradient by up to a quarter, or by 0.04 × 10²¹ V/m² where it is small."]}, "run_times": {"this_property": ["Our DFT code, r²SCAN single point with electric field gradients (8 atoms, 3,528 k-points, spin-polarised): 3.4 min on 4 vCPUs (Intel Xeon).", "Our DFT code, r²SCAN single point with electric field gradients on a coarser k-mesh as a check (8 atoms, 1,694 k-points, spin-polarised): 72 s on 4 vCPUs (Intel Xeon).", "Our DFT code, r²SCAN single point (8 atoms, 768 k-points, spin-polarised): 2.0 min on 4 vCPUs (AMD EPYC).", "Together these used 26 vCPU-minutes."]}}